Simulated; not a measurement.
{"formula": "BiAlO3", "space_group": "Pmc2_1", "property": "refractive index and optical absorption", "method": {"name": "r²SCAN with spin–orbit coupling, by independent particles, with the shift that would give HSE06's gap without the coupling, and without excitons, local fields or phonons", "program": "dft", "known_error": "In our tests it missed 15 measured gaps of compounds of Tl, Pb or Bi by 0.4 eV on average, mostly too low, and eight refractive indices were 4% too high."}, "notes": ["Each transition is smeared by 0.1 eV, which limits how well an onset is placed.", "The remaining notes are on the crystal's structure and ground state.", "With spin–orbit coupling a gap in r²SCAN is usually too narrow, so it needn't be nearer the real one than the gap without."], "caution": "The crystal's structure or ground state is in some doubt; see the notes after the results.", "values": {"refractive_index_at_long_wavelengths": 2.27, "electronic_permittivity": 5.16, "refractive_index_at_589_nm": 2.36, "refractive_index_at_589_nm_by_polarisation": {"along a": 2.46, "along b": 2.35, "along c": 2.26}, "birefringence_at_long_wavelengths": 0.167, "birefringence_at_589_nm": 0.194, "abbe_number": 19, "onset_of_direct_absorption_at_1_per_μm_eV": 3.71, "onset_above_band_gap_eV": 0.44, "onset_of_direct_absorption_at_10_per_μm_eV": 4.23, "direct_absorption_at_589_nm_per_μm": 0, "efficiency_of_an_ideal_solar_cell_0.5_μm_thick_by_direct_absorption_percent": 0.4}, "structure": {"cell": {"a": 3.637, "b": 5.593, "c": 5.75}, "sites": [["Bi", "2a", 0, 0.1952, 0], ["Al", "2b", 0.5, 0.2953, 0.4372], ["O", "2a", 0, 0.2381, 0.3819], ["O", "2b", 0.5, 0.0222, 0.6247], ["O", "2b", 0.5, 0.4635, 0.144]], "relaxed_in": "r²SCAN", "starting_structure": "a calculated one from the Alexandria database"}, "ground_state": {"method": "r²SCAN", "program": "dft", "energy_above_hull_meV_per_atom": 59, "magnetic_order": "none"}, "notes_on_the_results": {"notes": ["Every transition is moved up by 0.65 eV, which without the coupling would make the least direct gap 4.02 eV, as in HSE06. The coupling narrows r²SCAN's least direct gap by 0.34 eV, to 3.02 eV, which the shift makes 3.68 eV. It narrows r²SCAN's band gap by 0.33 eV, and the same change turns the 3.60 eV in HSE06 into 3.27 eV.", "Some polarisation reaches 1 per μm at 3.68 eV, and at 3.82 eV all of them do, a spread of 0.14 eV. By axis, it is first reached at 3.82 eV along a, 3.75 eV along b and 3.68 eV along c.", "Up to 11 eV, the mean ε₂, smoothed, has peaks of 7.7 at 5.3 eV and 6.4 at 8.0 eV.", "Without the coupling, by the same functional and shift, absorption would reach 1 per μm at 4.07 eV, which is 0.47 eV above its band gap of 3.60 eV; the spread between polarisations would be 0.21 eV; the index at 589 nm would be 2.29; the Abbe number would be 24.6; a film's efficiency would be 0.0%.", "The remaining notes are on the crystal's structure and ground state.", "Another structure of this formula, one built by analogy with a form of BiGaO₃, in space group Pcca, lies 13 meV per atom below the crystal.", "Another structure of this formula, a measured one (COD 4002369) in space group R3c, lies 6 meV per atom below the crystal.", "Without spin–orbit coupling, a wide gap in r²SCAN of an oxide of Bi is typically within about 10% of the measured edge of absorption."]}, "run_times": {"this_property": ["r²SCAN single point (10 atoms, 72 k-points): 9 s on 4 vCPUs (AMD EPYC).", "HSE06 single point with band energies (10 atoms, 108 k-points, bands at 7 k-points): 20 s on 16 vCPUs (AMD EPYC).", "r²SCAN+SOC single point with band energies (10 atoms, 72 k-points, with a search for the band edges over many further k-points): 10 s on 16 vCPUs (AMD EPYC).", "r²SCAN+SOC single point with independent-particle optics (10 atoms, 250 k-points, 16,000-point k-mesh for the optics, 56 empty bands): 22 min on 32 vCPUs (AMD EPYC).", "r²SCAN single point with independent-particle optics (10 atoms, 250 k-points, 16,000-point k-mesh for the optics, 28 empty bands): 5.0 min on 16 vCPUs (AMD EPYC).", "r²SCAN single point with independent-particle optics (10 atoms, 144 k-points, 28 empty bands): 3.3 min on 4 vCPUs (AMD EPYC).", "Together these used 13 vCPU-hours."]}}